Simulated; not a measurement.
{"formula": "Hf2NbSi2", "space_group": "P4/mbm", "property": "electric field gradients and quadrupole couplings", "method": {"name": "r²SCAN", "program": "dft", "known_error": "In our tests on 74 crystals, 83 quadrupole couplings of various elements lay typically 10% from the measured ones, and within 25% four times in five, though small ones can be far off."}, "notes": ["The gradients are for atoms at rest. Vzz is the tensor's principal value of largest size. A coupling is the size of eQVzz/h, for the isotope's tabulated quadrupole moment Q (Stone, IAEA, INDC(NDS)-0833, 2021).", "Spin–orbit coupling is left out, which can move the gradients at and beside Hf. In our tests it moved some heavy elements' by next to nothing, and Bi's in Bi₂Se₃ by over half."], "caution": "Some of these results are doubtful; see the notes after them.", "structure": {"cell": {"a": 6.818, "c": 3.707}, "sites": [["Hf", "4g", 0.1755, 0.6755, 0], ["Nb", "2b", 0, 0, 0.5], ["Si", "4h", 0.3752, 0.8752, 0.5]], "relaxed_in": "r²SCAN", "starting_structure": "a calculated one from the Open Quantum Materials Database"}, "values": {"sites": {"Hf": {"Vzz_1e21_V_per_m2": -8.95, "asymmetry": 0.4, "isotope": "177Hf", "quadrupole_coupling_size_MHz": 729, "highest_NQR_line_MHz": 154}, "Nb": {"Vzz_1e21_V_per_m2": 1.36, "asymmetry": 0.0, "Vzz_axis": "along c", "isotope": "93Nb", "quadrupole_coupling_size_MHz": 10.5, "highest_NQR_line_MHz": 1.76}, "Si": {"Vzz_1e21_V_per_m2": 1.84, "asymmetry": 0.7}}}, "ground_state": {"method": "r²SCAN", "program": "dft", "energy_above_hull_meV_per_atom": 0, "magnetic_order": "none"}, "notes_on_the_results": {"notes": ["By Löwdin's projections, Nb's d orbitals hold 4.37 electrons, and dxy + dx²−y² − (dxz + dyz)/2 − dz² is −0.01, with z along the axis of Vzz. These counts move charge from anions to cations, so they compare only between sites with like neighbours, and to about 0.03 electron. A positive imbalance makes Vzz more positive, but uneven p orbitals, which aren't counted, often outweigh it.", "At Hf and Si, a coarser mesh of k-points may change the gradient by up to a quarter, or by 0.04 × 10²¹ V/m² where it is small."]}, "run_times": {"this_property": ["r²SCAN single point with electric field gradients (10 atoms, 2,160 k-points): 18 s on 16 vCPUs (AMD EPYC).", "r²SCAN single point with electric field gradients (10 atoms, 1,078 k-points): 36 s on 4 vCPUs (AMD EPYC).", "r²SCAN single point (10 atoms, 504 k-points): 24 s on 4 vCPUs (AMD EPYC).", "Together these used 8.8 vCPU-minutes."]}}